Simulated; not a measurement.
{"formula": "C4H5N3I2", "space_group": "P-1", "property": "band gap under pressure", "method": {"name": "r²SCAN+rVV10, from cells of slightly less and more volume with the shape and atoms relaxed, at 0 K", "program": "dft", "known_error": "In our tests of r²SCAN on nine mostly stiff crystals without moments, the gap's dE/d ln V was on average 1.0 eV from the measured one and its dE/dP 7 meV per GPa, though a soft crystal's error per GPa can be many times that."}, "notes": ["Its molecules, chains or layers are only weakly bound to one another, so the modulus, and any slope per GPa, is rough.", "The slopes leave out spin–orbit coupling, which can change them.", "The remaining notes are on the crystal's structure and ground state.", "In a crystal of molecules, the gap in r²SCAN+rVV10 was typically 35 to 45% narrower than by G₀W₀ in our tests."], "caution": "Some of these results are doubtful; see the notes after them.", "structure": {"cell": {"a": 7.202, "b": 7.403, "c": 7.956, "alpha": 82.43, "beta": 81.03, "gamma": 67.89}, "sites": [["C", "2i", 0.0866, 0.064, 0.2745], ["C", "2i", 0.1092, 0.8005, 0.7209], ["C", "2i", 0.2432, 0.4337, 0.7048], ["C", "2i", 0.2707, 0.3434, 0.886], ["H", "2i", 0.131, 0.3284, 0.9495], ["H", "2i", 0.194, 0.3498, 0.6306], ["H", "2i", 0.3138, 0.4331, 0.9595], ["H", "2i", 0.3816, 0.4475, 0.6372], ["H", "2i", 0.389, 0.1986, 0.8853], ["N", "2i", 0.0886, 0.6295, 0.7055], ["N", "2i", 0.105, 0.3442, 0.2992], ["N", "2i", 0.212, 0.1572, 0.2874], ["I", "2i", 0.1731, 0.7672, 0.2573], ["I", "2i", 0.3818, 0.8341, 0.7184]], "relaxed_in": "r²SCAN+rVV10", "starting_structure": "a measured one from the Crystallography Open Database"}, "values": {"gap_slope_with_pressure_meV_per_GPa": -6.3, "gap_slope_with_log_volume_eV": 0.07, "least_direct_gap_slope_with_log_volume_eV": -0.51, "hydrostatic_bulk_modulus_GPa": 10.6}, "ground_state": {"method": "r²SCAN+rVV10", "program": "dft", "energy_above_hull_meV_per_atom": 389, "band_gap_eV": 3.76, "band_gap_with_spin_orbit_eV": 3.72, "magnetic_order": "none"}, "notes_on_the_results": {"notes": ["With 2% less and more volume (steps of 0.02 in ln V), and the shape and atoms relaxed, the pressure changes by +0.23 and −0.19 GPa, which is a bulk modulus of 10.6 GPa. Each 1% of volume changes a by 0.09%, b by 0.23% and c by 0.59%, and the angles too.", "The r²SCAN+rVV10 gap changes by −1 meV when squeezed and by +2 meV when stretched, so dE/d ln V is 0.07 eV and dE/dP is −6.3 meV per GPa.", "The least direct gap changes by +11 meV when squeezed and by −9 meV when stretched, so its dE/d ln V is −0.51 eV and its dE/dP is 48.2 meV per GPa.", "A slope of under 1 eV in the volume is within the method's error, so even its sign is unsure."]}, "run_times": {"this_property": ["r²SCAN+rVV10 relaxation in a fixed cell, 11 runs (28 atoms, 120 k-points): from 29 s (1 step) to 2.1 min (11 steps) on 16 vCPUs, summing to 12 min.", "r²SCAN+rVV10 single point with band energies, 3 runs (28 atoms, 24 k-points, bands at 51 k-points): 6 to 18 s each on 16 vCPUs, summing to 38 s.", "Together these used 3.5 vCPU-hours."]}}